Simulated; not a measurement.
{"material": "amorphous Sc₀.₆Y₀.₄O₀.₉₁N₀.₃₉ on GaN", "family": "amorphous insulators on GaN and silicon carbide", "design": {"channel": "GaN", "host": "Sc", "guest": "Y", "share": 0.4, "nitrogen": 0.3}, "what": "one cell of amorphous Sc₀.₆Y₀.₄O₀.₉₁N₀.₃₉", "formula": "Sc27Y18N17O42", "method": "Quenched from the melt with the learned potential PET-MAD, which also gave the vibrations, and relaxed with its cell in r²SCAN (our DFT code). The gap with vibrations is from one snapshot, so its difference from the gap at rest is noisy. A gap is at Γ. It passes over one filled level for every 20 anions, and up to as many empty ones that are spread over fewer than ten atoms. The optical permittivity is from r²SCAN in VASP.", "check_against_measurements": {"summary": "Barriers for holes were compared with 18 photoemission values from three groups, mostly of simple oxides on GaN. A change of insulator within one group's values was 0.63 eV off, against 1.03 eV for predicting no change, but among the metal oxides alone it was hardly better than predicting no change. Barriers for electrons failed the same check (1.6 eV off, no better than no change), and oxynitrides, the interface's own dipole and the other properties are unchecked.", "properties": {"barrier for holes": {"bar": "missed, with an error in a change of 0.63 eV, where 0.5 was allowed and predicting no change gives 1.03", "least_change_taken_as_resolved": "0.65 eV"}}, "failed": {"barrier for electrons": "an error in a change of 1.63 eV, against a bar of 0.50 and 1.60 for predicting no change"}}, "known_limit": "Against 12 measured cases on GaN and SiC, ten of this method's conduction edges were within about 0.8 eV, as often high as low. MgO's was about 3 eV too low, and that of an oxide of Al and Ti 1.5 eV too high. So a change in the barrier for electrons between insulators was no better than predicting none.", "caveats": ["By our own rule, a cell is partly crystallised if its cations' strongest Bragg peak is over half a perfect crystal's. Glassy ones have 0.15 to 0.4 of it, and some lie between.", "The hybrid's gaps of these glasses can miss those of real films by about 2 eV either way. Silica's is 9.9 eV against a measured 8.9 (Afanas'ev and Stesmans, 2000), and MgO's barriers on GaN are 2.3 eV for holes and 0.1 for electrons, against a measured 1.2 and 2.8 (Supardan and colleagues, 2019)."], "quench_ps": 14.4, "partly_crystallised": false, "density_g_cm3": 4.178, "optical_permittivity_zz": 4.8, "gap_ev": {"r2scan": 3.044, "hse06": 3.824, "dielectric_dependent_pbe0": 4.239, "dielectric_dependent_pbe0_with_vibrations": 4.049}, "cations": {"Sc": {"anions_around": 5.148, "median_bond_angstrom": 2.116}, "Y": {"anions_around": 5.778, "median_bond_angstrom": 2.299}}, "largest_force_left_ev_angstrom": 0.043, "structure_from_learned_potential": {"lattice_angstrom": [[11.405, 0.0, 0.0], [0.0, 11.405, 0.0], [0.0, 0.0, 11.405]], "sites_fractional": [["Sc", 0.6271, 0.1819, 0.5552], ["O", 0.7757, 0.5875, 0.484], ["O", 0.9551, 0.1879, 0.5757], ["Sc", 0.4586, 0.4113, 0.9081], ["Y", 0.109, 0.9492, 0.7148], ["N", 0.0955, 0.4125, 0.1566], ["N", 0.3271, 0.0962, 0.224], ["Y", 0.2365, 0.4573, 0.4289], ["O", 0.5659, 0.2612, 0.9586], ["O", 0.9574, 0.2018, 0.1622], ["O", 0.0597, 0.7128, 0.1412], ["Y", 0.9497, 0.4981, 0.478], ["O", 0.8613, 0.4551, 0.6749], ["N", 0.5011, 0.0109, 0.0257], ["Y", 0.6621, 0.9537, 0.3852], ["Sc", 0.3914, 0.9334, 0.1737], ["Y", 0.1709, 0.7079, 0.5498], ["O", 0.7614, 0.0843, 0.504], ["Sc", 0.7345, 0.6691, 0.3401], ["Sc", 0.4622, 0.1926, 0.1051], ["O", 0.0519, 0.9285, 0.2237], ["Sc", 0.2232, 0.4267, 0.7033], ["Sc", 0.6162, 0.8693, 0.0745], ["O", 0.9811, 0.6671, 0.6004], ["N", 0.5469, 0.8403, 0.2459], ["O", 0.3285, 0.5505, 0.2736], ["O", 0.2008, 0.9945, 0.8826], ["Sc", 0.7262, 0.3623, 0.9499], ["N", 0.7929, 0.8365, 0.055], ["O", 0.7815, 0.7319, 0.8128], ["O", 0.0953, 0.3947, 0.5571], ["O", 0.3739, 0.7891, 0.5122], ["Sc", 0.1415, 0.1986, 0.5343], ["Sc", 0.4009, 0.656, 0.0145], ["O", 0.9602, 0.1083, 0.8002], ["Y", 0.9342, 0.609, 0.7695], ["N", 0.5112, 0.2843, 0.2577], ["N", 0.2091, 0.0312, 0.5639], ["Y", 0.4235, 0.7157, 0.3448], ["Sc", 0.6827, 0.5381, 0.1294], ["O", 0.9191, 0.9093, 0.6724], ["Sc", 0.8768, 0.9485, 0.1782], ["Sc", 0.9104, 0.3717, 0.1803], ["Sc", 0.888, 0.8084, 0.5277], ["Y", 0.1536, 0.2219, 0.188], ["O", 0.1616, 0.244, 0.7109], ["Sc", 0.4478, 0.4431, 0.1974], ["N", 0.2293, 0.783, 0.734], ["N", 0.2975, 0.5464, 0.5843], ["Y", 0.9764, 0.3049, 0.7349], ["Sc", 0.2489, 0.1729, 0.8438], ["Sc", 0.6657, 0.8247, 0.7044], ["Sc", 0.1945, 0.6521, 0.8636], ["O", 0.7076, 0.8381, 0.5396], ["O", 0.2884, 0.8349, 0.2827], ["O", 0.9597, 0.9878, 0.0107], ["O", 0.3164, 0.3446, 0.8376], ["N", 0.51, 0.0706, 0.475], ["N", 0.8465, 0.8161, 0.3405], ["O", 0.7732, 0.5493, 0.963], ["O", 0.5484, 0.7524, 0.9618], ["O", 0.6348, 0.3445, 0.4975], ["N", 0.3816, 0.5922, 0.8539], ["O", 0.0155, 0.7579, 0.9047], ["N", 0.5929, 0.5408, 0.2887], ["O", 0.6041, 0.6482, 0.6914], ["O", 0.4962, 0.8642, 0.7283], ["Sc", 0.664, 0.3699, 0.3193], ["N", 0.1436, 0.2237, 0.9839], ["Y", 0.6798, 0.4814, 0.6222], ["Y", 0.3931, 0.9714, 0.5955], ["Y", 0.8949, 0.165, 0.3798], ["O", 0.7256, 0.969, 0.8065], ["Y", 0.4107, 0.6799, 0.6797], ["Y", 0.1801, 0.9758, 0.3697], ["O", 0.2811, 0.2728, 0.4377], ["O", 0.4073, 0.0838, 0.7792], ["O", 0.3095, 0.8216, 0.0362], ["O", 0.5207, 0.5219, 0.0447], ["O", 0.3603, 0.3439, 0.0688], ["O", 0.8358, 0.5916, 0.2137], ["O", 0.0634, 0.846, 0.4622], ["Sc", 0.0165, 0.7618, 0.3093], ["Sc", 0.4102, 0.1799, 0.3664], ["O", 0.0849, 0.147, 0.365], ["N", 0.7329, 0.3735, 0.133], ["Y", 0.3777, 0.9095, 0.8795], ["N", 0.0938, 0.5994, 0.3776], ["Sc", 0.1587, 0.573, 0.1966], ["O", 0.6946, 0.1859, 0.7152], ["Sc", 0.1878, 0.4026, 0.9854], ["Sc", 0.8611, 0.8897, 0.8894], ["Y", 0.8976, 0.6749, 0.0507], ["Sc", 0.6352, 0.623, 0.8686], ["N", 0.1011, 0.4996, 0.8203], ["O", 0.8824, 0.304, 0.9143], ["O", 0.8616, 0.3543, 0.3533], ["O", 0.7745, 0.0543, 0.2653], ["Sc", 0.9766, 0.163, 0.9764], ["Y", 0.5839, 0.1017, 0.8536], ["O", 0.6165, 0.4477, 0.818], ["Y", 0.12, 0.8796, 0.0435], ["Sc", 0.84, 0.0731, 0.6743], ["O", 0.235, 0.5819, 0.0335]]}, "structure_after_r2scan": {"lattice_angstrom": [[11.305, 0.187, 0.118], [0.187, 11.44, 0.074], [0.118, 0.074, 11.45]], "sites_fractional": [["Sc", 0.6273, 0.179, 0.5549], ["O", 0.7649, 0.573, 0.4763], ["O", 0.9546, 0.1911, 0.5763], ["Sc", 0.456, 0.4139, 0.9077], ["Y", 0.1114, 0.9515, 0.7171], ["N", 0.0908, 0.4155, 0.1517], ["N", 0.3308, 0.0972, 0.2274], ["Y", 0.241, 0.4595, 0.4298], ["O", 0.5671, 0.2624, 0.964], ["O", 0.9581, 0.2041, 0.1637], ["O", 0.0569, 0.716, 0.142], ["Y", 0.9481, 0.4984, 0.4768], ["O", 0.8618, 0.456, 0.6745], ["N", 0.5026, 0.011, 0.0262], ["Y", 0.6647, 0.9525, 0.3862], ["Sc", 0.3931, 0.9338, 0.1753], ["Y", 0.17, 0.7084, 0.551], ["O", 0.7666, 0.0795, 0.5047], ["Sc", 0.7327, 0.6701, 0.3395], ["Sc", 0.4632, 0.1942, 0.1076], ["O", 0.0541, 0.9331, 0.2231], ["Sc", 0.2215, 0.423, 0.7007], ["Sc", 0.6183, 0.8651, 0.0752], ["O", 0.9742, 0.6674, 0.5955], ["N", 0.5527, 0.8379, 0.248], ["O", 0.3251, 0.5513, 0.2687], ["O", 0.2055, 0.9939, 0.8804], ["Sc", 0.7237, 0.3646, 0.9562], ["N", 0.7958, 0.8335, 0.0562], ["O", 0.7818, 0.7333, 0.8158], ["O", 0.0967, 0.3954, 0.5574], ["O", 0.3782, 0.7879, 0.5098], ["Sc", 0.1418, 0.2004, 0.5327], ["Sc", 0.3961, 0.6571, 0.0155], ["O", 0.9609, 0.1084, 0.8011], ["Y", 0.93, 0.6072, 0.7663], ["N", 0.5102, 0.286, 0.2594], ["N", 0.2118, 0.0315, 0.5628], ["Y", 0.4256, 0.7114, 0.3422], ["Sc", 0.6773, 0.5443, 0.1295], ["O", 0.9228, 0.911, 0.6741], ["Sc", 0.8763, 0.9453, 0.1783], ["Sc", 0.9059, 0.375, 0.183], ["Sc", 0.8919, 0.8165, 0.5284], ["Y", 0.1555, 0.2242, 0.1867], ["O", 0.1634, 0.2428, 0.7104], ["Sc", 0.4455, 0.4428, 0.1932], ["N", 0.2232, 0.7778, 0.7281], ["N", 0.2982, 0.5447, 0.5847], ["Y", 0.9748, 0.3022, 0.736], ["Sc", 0.2529, 0.1724, 0.842], ["Sc", 0.6665, 0.823, 0.7065], ["Sc", 0.1906, 0.6519, 0.8596], ["O", 0.7098, 0.8367, 0.5422], ["O", 0.2892, 0.8348, 0.2809], ["O", 0.9568, 0.9877, 0.01], ["O", 0.3175, 0.3441, 0.8358], ["N", 0.5127, 0.0695, 0.4763], ["N", 0.8479, 0.8156, 0.3402], ["O", 0.7706, 0.5493, 0.9628], ["O", 0.5478, 0.7511, 0.967], ["O", 0.6277, 0.3418, 0.4992], ["N", 0.3882, 0.596, 0.8545], ["O", 0.0176, 0.7576, 0.9042], ["N", 0.5845, 0.5462, 0.288], ["O", 0.6092, 0.6458, 0.6918], ["O", 0.4933, 0.857, 0.7278], ["Sc", 0.6599, 0.377, 0.324], ["N", 0.1457, 0.2228, 0.9842], ["Y", 0.6784, 0.4736, 0.6243], ["Y", 0.3958, 0.9687, 0.5947], ["Y", 0.8955, 0.164, 0.3768], ["O", 0.7238, 0.9688, 0.806], ["Y", 0.4115, 0.6782, 0.6766], ["Y", 0.1821, 0.9768, 0.3698], ["O", 0.281, 0.2744, 0.4377], ["O", 0.4145, 0.0839, 0.7786], ["O", 0.3124, 0.825, 0.0394], ["O", 0.5188, 0.5205, 0.0426], ["O", 0.3559, 0.3441, 0.0705], ["O", 0.8314, 0.5896, 0.211], ["O", 0.0646, 0.8484, 0.4611], ["Sc", 0.0216, 0.7658, 0.3097], ["Sc", 0.4118, 0.1796, 0.3675], ["O", 0.0872, 0.1496, 0.3651], ["N", 0.7289, 0.3783, 0.1375], ["Y", 0.388, 0.9123, 0.8845], ["N", 0.0931, 0.5995, 0.376], ["Sc", 0.156, 0.5711, 0.1949], ["O", 0.695, 0.1896, 0.713], ["Sc", 0.183, 0.4028, 0.9825], ["Sc", 0.8622, 0.8876, 0.889], ["Y", 0.9005, 0.6695, 0.0488], ["Sc", 0.6292, 0.6203, 0.8685], ["N", 0.1005, 0.4994, 0.8202], ["O", 0.8811, 0.3025, 0.9159], ["O", 0.8596, 0.3535, 0.3546], ["O", 0.7746, 0.0547, 0.2655], ["Sc", 0.9776, 0.1629, 0.9801], ["Y", 0.5872, 0.1071, 0.8557], ["O", 0.6162, 0.4453, 0.8197], ["Y", 0.1202, 0.878, 0.0432], ["Sc", 0.8428, 0.076, 0.6752], ["O", 0.2302, 0.5839, 0.0285]]}, "run_times": ["r²SCAN and HSE06 on the channel's crystal in our DFT code (4 atoms): 11 s on 16 vCPUs (Intel Xeon).", "melt, quench and vibrations of the glass with PET-MAD, 6 runs (104 atoms): 1,626 to 2,167 s each on 4 vCPUs (AMD EPYC).", "r²SCAN relaxation of the glass in our DFT code, 6 runs (104 atoms): 159 to 746 s each on 16 vCPUs (Intel Xeon).", "levels of the glass in our DFT code, once with HSE06 and twice with dielectric-dependent PBE0, 6 runs (104 atoms): 358 to 598 s each on 16 vCPUs (Intel Xeon).", "melt and quench of the insulator on the channel with PET-MAD, 10 runs (291 atoms): 619 to 1,644 s each on 16 vCPUs (AMD EPYC, Intel Xeon).", "r²SCAN relaxation of the stack in our DFT code, 10 runs (381 atoms): 455 to 1,761 s each on 16 vCPUs (Intel Xeon)."]}